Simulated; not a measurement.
{"formula": "SrTi2Nb2O6", "space_group": "P4/mmm", "property": "orbital make-up of the electronic states", "method": {"name": "r²SCAN+U (U = 1.4 eV on Ti), with Löwdin's projections of the states", "program": "our DFT code", "known_error": "In our tests on eleven compounds of Cr to Ni, VASP's U, which acts on other orbitals than our DFT code's, gave the d states 1 to 9 points more of the valence edge, in one made the lowest empty state another band's, and moved the d states' centre up by up to 0.4 eV and the anion's p down by up to 0.6 in the five where those were compared, while another choice of orbitals often changes a share by 10 to 60% of itself."}, "notes": ["Our DFT code projects the states on free atoms' orbitals, made orthogonal by Löwdin's method, and our own script averages over energy, so counts and shares are approximate.", "A shell's centre is the mean energy of the middle 80% of its filled states, over all its element's atoms, and its marks are the means around their 10% and 90% points. Its count includes its share of the bonds, so a formally empty shell has one too.", "What a shell has below the lowest energy that is counted, as in the 2s bands of N, O and F, is left out, so its count can be short.", "Energies are from the Fermi level, and states are counted down to −12 eV. A shell may have gaps between its marks, so its centre is a mean and needn't be a level. Weight in a distant band can pull a mark far out, and the centre too.", "The U lowers the filled states of the shell that it acts on and raises the empty ones, so these figures depend on its size.", "Densities of states are of both spins, and are converged to about 5%, except beside narrow peaks and in dips. Those at the Fermi level are averaged over about 0.1 eV, so beside a steep edge they take in its tail.", "The rest of the states lies in shells that aren't named, such as most elements' outer s, or in no orbital, as between the atoms. Most metals' empty p shells aren't projected on, so their neighbours' counts and shares take in part of that weight.", "The empty d shell of Sr is projected on for the shares, and not for the counts.", "The d shell of Sr is wide enough to take in part of the neighbours' states, so its weight at the Fermi level can be too high."], "caution": "The crystal's structure or ground state is in some doubt; see the notes after the results.", "values": {"filled_shells": {"Ti 3d": {"electrons_per_atom": 2.2, "centre_eV": -4.16, "lower_mark_eV": -6.6, "upper_mark_eV": -0.5}, "Nb 4d": {"electrons_per_atom": 3.6, "centre_eV": -3.08, "lower_mark_eV": -7.5, "upper_mark_eV": -0.6}, "O 2p": {"electrons_per_atom": 5.0, "centre_eV": -5.4, "lower_mark_eV": -7.2, "upper_mark_eV": -3.6}}, "states_at_the_fermi_level_per_eV_per_atom": 0.15, "mean_states_per_eV_per_atom_in_ranges_from_the_fermi_level": {"−1.5 to 0 eV": 0.29, "−0.3 to 0 eV": 0.2, "0 to 0.3 eV": 0.2, "0 to 1.5 eV": 0.35}, "shares_at_the_fermi_level_percent": {"Nb 4d": 41, "Ti 3d": 35, "O 2p": 9, "the rest": 14}, "states_at_the_fermi_level_per_eV_per_atom_of_its_element": {"Sr 4d": 0.007, "Ti 3d": 0.29, "Nb 4d": 0.33, "O 2p": 0.025}}, "structure": {"cell": {"a": 4.08, "c": 8.084}, "sites": [["Sr", "1a", 0, 0, 0], ["Ti", "2h", 0.5, 0.5, 0.2365], ["Nb", "2e", 0, 0.5, 0.5], ["O", "1b", 0, 0, 0.5], ["O", "1c", 0.5, 0.5, 0], ["O", "4i", 0, 0.5, 0.2378]], "relaxed_in": "r²SCAN+U (U = 1.4 eV on Ti)", "starting_structure": "a calculated one, made by putting other elements into a structure from the Materials Project or the Crystallography Open Database and relaxing it with the learned potential PET-OMat"}, "ground_state": {"method": "r²SCAN+U", "program": "our DFT code", "energy_above_hull_meV_per_atom": 51, "magnetic_order": "none"}, "notes_on_the_results": {"notes": ["Within 1.5 eV of the Fermi level the density of states, per eV and atom and averaged over about 0.1 eV, is highest (0.88) at the upper end of that range. Within 1.5 eV of the Fermi level it is lowest (0.11) at −0.05 eV.", "The remaining notes are on the crystal's structure and ground state.", "The crystal comes out as a metal with its U, which suits insulators: a U favours moments, and an order of charges or orbitals that would open a gap can be missed."]}, "run_times": {"this_property": ["Our DFT code, r²SCAN+U single point with density of states, 2 runs (11 atoms, 405 k-points, 2,048-point k-mesh for the density of states): 16 to 17 s each on 16 vCPUs (AMD EPYC).", "Of these, the runs added for the analysis of the shells (methods run: r²SCAN+U) used 4.5 vCPU-minutes.", "Of these, the runs added for the analysis of the Fermi level (methods run: r²SCAN+U) used 4.3 vCPU-minutes.", "A calculation may also rest on runs that weren't added for it."]}}